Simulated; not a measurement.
{"formula": "LaPdAl4", "space_group": "Cmcm", "property": "surface energy and work function", "of": {"face": "(0 0 1)", "termination": "half a plane of Al, with Al at 0.37 Å and LaPdAl at 1.70 Å beneath it as cut"}, "method": {"name": "r²SCAN on a slab", "program": "dft", "known_error": "In our r²SCAN tests, work functions were 0.2 eV too low on average and up to 0.7 (37 faces of 16 crystals), and five elements' mean surface energies within 21% of measurement; compounds' are untested."}, "notes": ["The surface stress is rough: in our test on one face of a metal, it went from 0.8 to 1.9 N/m with the mesh and the thickness.", "The cut leaves half of one plane on each side, and a face that ends in a whole plane can have very different values.", "The cut breaks 23.2 La–Al (3.20 to 3.45 Å), 14.5 Al–Al (2.98 to 3.05 Å) and 5.8 Pd–Al (2.52 Å) bonds per nm², for the two new faces together.", "The slab is bare and stoichiometric. A learned potential (PET-OMat) chose its cut and starting positions, from which r²SCAN relaxed it. A reconstruction may have been missed, and no other thickness was tried."], "structure": {"cell": {"a": 4.286, "b": 16.103, "c": 6.782}, "sites": [["La", "4c", 0, 0.386, 0.25], ["Pd", "4c", 0, 0.7241, 0.25], ["Al", "4a", 0, 0, 0], ["Al", "4c", 0, 0.5744, 0.25], ["Al", "8f", 0, 0.1865, 0.0542]], "relaxed_in": "r²SCAN", "starting_structure": "a calculated one from the Alexandria database", "slab": {"atoms": 48, "thickness_A": 13.6, "surface_cell": {"a": 8.33, "b": 8.57, "gamma": 75.1}}}, "values": {"surface_energy_J_per_m2": 1.38, "work_function_eV": 4.02, "tensile_surface_stress_averaged_over_directions_N_per_m": 0.8, "outer_atoms_move_out_from_slab_middle_A": {"Al": -0.47}}, "ground_state": {"method": "r²SCAN", "program": "dft", "energy_above_hull_meV_per_atom": 39, "magnetic_order": "none"}, "notes_on_the_results": {"notes": ["Another cut of this face gives 1.41 J/m², as the mean of its two sides."]}, "run_times": {"this_property": ["The learned potential PET-OMat, first guess at the structure, which DFT may not use (12 atoms): 36 s on 4 vCPUs (AMD EPYC).", "The learned potential PET-OMat, screening and relaxations of candidate slabs, 3 runs (at most 112 atoms): from 28 s (1 face) to 5.3 min (14 faces) on 16 vCPUs, summing to 6.5 min.", "r²SCAN relaxation in a fixed cell, 5 runs (cell with vacuum): from 17 s (24 atoms, 54 k-points, 4 steps) to 89 s (24 atoms, 45 k-points, 5 steps) on 16 vCPUs, summing to 5.1 min.", "r²SCAN single point, 10 runs: from 14 s (12 atoms, 910 k-points) to 2.1 min (24 atoms, 104 k-points, cell with vacuum) on 16 vCPUs, summing to 8.0 min.", "Together these used 5.3 vCPU-hours.", "These runs were for 5 cuts of its faces together."]}}